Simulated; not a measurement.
{"formula": "FrCmCl4", "space_group": "P-1", "property": "lattice thermal conductivity", "of": {"temperature_K": 600}, "method": {"name": "the phonons' Boltzmann equation with three-phonon, four-phonon and isotope scattering but none by spins, and wave-like tunnelling between branches, on forces from r²SCAN+rVV10", "program": "The DFT code, phono3py 4.13 and FourPhonon 1.3, with our own scripts for the force constants", "known_error": "In our tests near 300 K, some in PBEsol, crystals that were too anharmonic for this method or had imaginary modes came out at 0.3 to 4 times the measured value."}, "notes": ["The crystal is taken as perfectly ordered, and any mixing of its elements on one kind of site, as in a solid solution, would usually lower the conductivity, and greatly if their masses differ widely.", "The forces are those of the antiferromagnetic state that was calculated, at 0 K. Heat that the spins carry is left out, and so is their scattering of phonons. That scattering would lower the lattice's part, above all where the spins are disordered. In our test at 300 K, MnF₂, MnO and MnTe, and NiO and Fe₂O₃ with a U, came out at 0.7 to 1.4 times their measured conductivities, but Cr₂O₃ at 3.4 times.", "An element's sites are numbered in the order in which the structure lists them.", "Fr and Cm are each taken as one isotope, and the defects that radioactive decay leaves in a real crystal, which lower its conductivity, are left out.", "Wavevectors q are in the reciprocal axes of the conventional cell.", "The vibrations are calculated without spin–orbit coupling, which can shift them with such heavy atoms.", "We haven't tested the vibrations of any compound of Np, Pu, Am or Cm against measurement.", "The remaining notes are on the crystal's structure and ground state.", "Nearly all the compounds of Cm and Fr from which the hull is built are copies of like elements' compounds, so a missing competing phase is likelier than usual.", "The gap of a halide in r²SCAN+rVV10 is typically 25 to 35% too narrow, by our tests.", "With spin–orbit coupling a gap in r²SCAN+rVV10 is usually too narrow, so it needn't be nearer the real one than the gap without.", "r²SCAN+rVV10 can choose the wrong magnetic order, or give one to a crystal that really has none."], "caution": "Some of these results are doubtful; see the notes after them.", "values": {"conductivity_W_per_m_K": null}, "structure": {"cell": {"a": 6.49, "b": 6.951, "c": 8.561, "alpha": 90.1, "beta": 96.81, "gamma": 100.83}, "sites": [["Fr", "2i", 0.2464, 0.2787, 0.0493], ["Cm", "2i", 0.1882, 0.7967, 0.4474], ["Cl", "2i", 0.1001, -0.0033, 0.7041], ["Cl", "2i", 0.1233, 0.5138, 0.6819], ["Cl", "2i", 0.304, 0.7806, 0.1545], ["Cl", "2i", 0.4076, 0.2041, 0.4363]], "relaxed_in": "r²SCAN+rVV10", "starting_structure": "a guess, made by putting other elements into another crystal's structure, with its cell estimated from like compounds, by learned potentials and a fit to DFT's volumes"}, "ground_state": {"method": "r²SCAN+rVV10", "program": "dft", "energy_above_hull_meV_per_atom": 10, "magnetic_order": "antiferromagnetic"}, "notes_on_the_results": {"notes": ["The conductivity isn't settled, since in displacements as large as thermal motion's at 600 K the cubic forces are 33.8% of the harmonic ones, and we trust force constants of the lattice at rest only up to 30%. The fitted force constants give no imaginary phonon.", "Its phonons' widths are on average 13.1% of their frequencies, where we trust this perturbation theory only up to 8%. The solution itself came to 0.36 W/(m K), as a mean over directions. That and the figures below may be far off, and count as no values. In our tests, crystals that were too anharmonic mostly came out at 0.4 to 0.9 times their measured conductivities, but CuI at 4 times. The force constants were fitted to the forces in 142 randomly displaced supercells, with Born charges found by perturbation theory with PBEsol+U, on the crystal as relaxed in that, with a U of 4 eV on Cm.", "By direction, the solution came to 0.31 W/(m K) along a, 0.40 along b and 0.34 along c, and its principal values are 0.28, 0.33 and 0.46. The lowest lies 24° from a.", "The heat capacity is 1.31 MJ/(m³ K). In displacements as large as classical thermal motion's, the cubic forces are 34% of the harmonic ones. The strongest bonds set that figure, which says little of a loosely held atom. Over all the modes, most of which carry little heat, the phonons' widths are on average 13.1% of their frequencies. Four-phonon collisions make 23% of the scattering of those that carry the heat.", "Half of the heat is carried by phonons below 19 cm⁻¹, and nine tenths below 77, in a spectrum that reaches 265. Half is carried by free paths of over 7.1 nm, in modes that hold 0.75% of the heat capacity. Half is carried by phonons that are faster than 1.3 km/s, and half by those that live longer than 4.6 ps. These medians follow whichever modes still carry the heat, so more scattering can raise them.", "By frequency, in steps of 20 cm⁻¹ from zero, the shares of the heat are 52, 27, 8, 3, 2, 1, 1, 1 and 0%, with 5% above 180. By branch, counted from the lowest at each wavevector, the first 6 carry 25, 25, 22, 3, 5 and 3%, and the other 30 together 17%.", "These are the 8 modes with the largest shares of the heat on this mesh of 693 wavevectors, each with its number of equivalent wavevectors, its frequency, speed and lifetime, and their joint share: branch 3 at q = (0, 1/9, 0), ×2, 15 cm⁻¹, 2.7 km/s, 15 ps, 3.1%; branch 3 at q = (1/11, 0, 0), ×2, 11 cm⁻¹, 2.7 km/s, 17 ps, 2.9%; branch 3 at q = (0, 0, 1/7), ×2, 14 cm⁻¹, 2.6 km/s, 14 ps, 2.7%; branch 1 at q = (0, 1/9, 0), ×2, 6 cm⁻¹, 1.4 km/s, 38 ps, 2.0%; branch 3 at q = (1/11, −1/9, 0), ×2, 14 cm⁻¹, 2.5 km/s, 11 ps, 1.7%; branch 2 at q = (1/11, 0, 1/7), ×2, 11 cm⁻¹, 2.0 km/s, 17 ps, 1.6%; branch 2 at q = (0, 1/9, 0), ×2, 9 cm⁻¹, 1.6 km/s, 19 ps, 1.5%; branch 2 at q = (0, 0, 1/7), ×2, 8 cm⁻¹, 1.6 km/s, 19 ps, 1.4%. The modes nearest Γ also stand for the longer waves that the mesh misses, so their shares, and those of the lowest frequencies, depend on the mesh. The four-phonon rates are sampled at random, so the lifetime and share of a mode that is scattered mostly that way can be far off.", "It would be 20% higher without four-phonon scattering, the same with one isotope of each element, and the same by relaxation times, which treat every collision as resisting the flow. Tunnelling between modes gives 41% of it, or 0.15 W/(m K), which is left out of the shares of the heat above. Our own correction for the longest sound waves, which phono3py's mesh samples poorly, gives 8% of the conductivity. In grains of 100 nm, whose walls scatter every phonon, it is 0.33 W/(m K), or 92% as much. That includes 0.15 W/(m K) of tunnelling, which was calculated again with the walls' scattering added to the modes' widths. Of the heat in those grains, tunnelling aside, half is carried below 21 cm⁻¹ and nine tenths below 82, and the lowest three branches carry 69%. With tunnelling, the conductivity within such a grain is 0.29 W/(m K) along a, 0.37 along b and 0.32 along c. Tunnelling isn't calculated again for the mean values without four-phonon scattering and with one isotope of each element, but is held at 0.15 W/(m K).", "By the fitted force constants, the lowest optical mode at Γ is 30 cm⁻¹, moving the atoms mostly along a, with 60% of its kinetic energy on Fr, 27% on Cm and 13% on Cl; and the lowest mode of the waves that double the cell, at q = (0, 0, 1/2), is 17 cm⁻¹, moving the atoms mostly along a, with 64% of its kinetic energy on Cm and 30% on Cl (10% on Cl2). Under 40 cm⁻¹ the fit can be off by tens of cm⁻¹, and can hide a weak instability. A mode can be low because its atoms are heavy, so these shares needn't show which atom is held most loosely.", "At 600 K its phonons are strongly damped. Heat then also shifts their frequencies, which is left out, and can change the value by a third or more.", "A separate calculation of its harmonic spectrum, by frozen waves, found no imaginary mode at its own wavevectors."]}, "run_times": {"this_property": ["Drawing of randomly displaced supercells: 2 s on 4 vCPUs (AMD EPYC).", "r²SCAN+rVV10 single point, 146 runs (spin-polarised): from 63 s (36 atoms, 4 k-points) to 4.0 min (60 atoms, 4 k-points) on 16 vCPUs (AMD EPYC), summing to 5.3 h.", "PBEsol+U single point (12 atoms, 24 k-points, spin-polarised): 28 s on 4 vCPUs (AMD EPYC).", "PBEsol+U single point (12 atoms, 120 k-points, spin-polarised): 35 s on 16 vCPUs (AMD EPYC).", "PBEsol+U relaxation (12 atoms, 24 k-points, spin-polarised, 8 steps): 50 s on 16 vCPUs (AMD EPYC).", "PBEsol+U single point with band energies, 2 runs (12 atoms, 120 k-points, spin-polarised): 33 s (bands at 22 k-points) and 48 s (bands at 105 k-points) on 16 vCPUs (AMD EPYC).", "PBEsol+U DFPT permittivity and Born charges with their ground state (12 atoms, 30 k-points, 96-point k-mesh for the field's response in a reduced basis, spin-polarised): 2.0 min on 16 vCPUs (AMD EPYC).", "phono3py and FourPhonon, phonon Boltzmann transport with three-phonon scattering and randomly sampled four-phonon processes, after a fit of force constants to given forces (12 atoms, 693 three-phonon q-points): 7.1 min on 16 vCPUs (AMD EPYC).", "Together these used 89 vCPU-hours."]}}